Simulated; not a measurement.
{"series": "Ni adatoms on Pt(111), under strain", "what_changes": "the biaxial strain", "about": "These values are gathered from the members' own records, and the series may have further members that aren't given here. A pair of members is compared in the methods that have both. The methods disagree on it if two put it in opposite orders, each by more than any stated margin, and it's otherwise too close to tell if one is within that margin. Signs are counted likewise. A percentage is null where the mean size is within the margin. Agreement between methods doesn't show that they're right.", "quantities": [{"quantity": "barrier for hopping, in the easiest direction, in eV", "methods_and_checks": [{"for": ["3% of biaxial compression", "1.5% of biaxial compression", "1.5% of biaxial tension", "3% of biaxial tension"], "about": "Plane-wave PAW in the DFT code. Sites and paths were searched on a learned potential that was corrected to each member's first method, and were converged in every semilocal one, while any hybrid's values are single points. A barrier for hopping is the highest saddle on the lowest route that was found from the adatom's lowest site to a copy of it, less that site's energy. On flat faces, mostly of metals, r²SCAN+rVV10's barriers have a median error of 26% against 87 measurements, which misses our mark of 20%. No strained, capped, alloyed or partly covered metal was among them."}, {"for": ["no strain"], "about": "Plane-wave PAW in the DFT code. Sites and paths were searched on a learned potential that was corrected to each member's first method, and were converged in every semilocal one, while any hybrid's values are single points. A barrier for hopping is the highest saddle on the lowest route that was found from the adatom's lowest site to a copy of it, less that site's energy. On flat faces, mostly of metals, r²SCAN+rVV10's barriers have a median error of 26% against 87 measurements, which misses our mark of 20%."}], "members": [{"member": "3% of biaxial compression", "note": "Its own record lists a doubt.", "r²SCAN+rVV10": 0.216, "PBEsol": 0.216, "RPBE": 0.197}, {"member": "1.5% of biaxial compression", "note": "Its own record lists a doubt.", "r²SCAN+rVV10": 0.244, "PBEsol": 0.243, "RPBE": 0.216}, {"member": "no strain", "note": "Its own record lists a doubt.", "r²SCAN+rVV10": 0.247, "PBEsol": 0.251, "RPBE": 0.217}, {"member": "1.5% of biaxial tension", "note": "Its own record lists a doubt.", "PBEsol": 0.258, "r²SCAN+rVV10": 0.245, "RPBE": 0.215}, {"member": "3% of biaxial tension", "note": "Its own record lists a doubt.", "PBEsol": 0.298, "r²SCAN+rVV10": 0.238, "RPBE": 0.248}], "agreement": {"margin": 0.02, "all methods": {"on_each_member's_sign": {"agree": 5, "disagree": 0}, "on_each_pair's_order": {"agree": 1, "disagree": 0, "too_close_to_tell": 9}}, "PBEsol against r²SCAN+rVV10": {"on_each_member's_sign": {"agree": 5, "disagree": 0}, "on_each_pair's_order": {"agree": 4, "disagree": 0, "too_close_to_tell": 6}, "mean_difference": 0.0152, "mean_absolute_difference_as_percent_of_the_mean_size": 6.6, "mean_absolute_difference_in_changes_between_members_as_percent_of_their_mean_size": null}, "RPBE against r²SCAN+rVV10": {"on_each_member's_sign": {"agree": 5, "disagree": 0}, "on_each_pair's_order": {"agree": 1, "disagree": 0, "too_close_to_tell": 9}, "mean_difference": -0.0194, "mean_absolute_difference_as_percent_of_the_mean_size": 9.8, "mean_absolute_difference_in_changes_between_members_as_percent_of_their_mean_size": null}}}, {"quantity": "adsorption energy, in eV", "methods_and_checks": ["Plane-wave PAW in the DFT code. Sites and paths were searched on a learned potential that was corrected to each member's first method, and were converged in every semilocal one, while any hybrid's values are single points. An adsorption energy is from the clean slab and the free atom, and is negative where the atom binds. Against 26 measured adsorption energies of metal atoms, nearly all on metals, r²SCAN+rVV10's median error is 26% (0.53 eV; always guessing the measured median gives 15%), and it binds too strongly in 21. That misses our mark of 10%."], "members": [{"member": "3% of biaxial compression", "note": "Its own record lists a doubt.", "r²SCAN+rVV10": -4.114, "PBEsol": -4.285, "RPBE": -3.306}, {"member": "1.5% of biaxial compression", "note": "Its own record lists a doubt.", "r²SCAN+rVV10": -4.137, "PBEsol": -4.325, "RPBE": -3.342}, {"member": "no strain", "note": "Its own record lists a doubt.", "r²SCAN+rVV10": -4.183, "PBEsol": -4.393, "RPBE": -3.392}, {"member": "1.5% of biaxial tension", "note": "Its own record lists a doubt.", "PBEsol": -4.491, "r²SCAN+rVV10": -4.182, "RPBE": -3.452}, {"member": "3% of biaxial tension", "note": "Its own record lists a doubt.", "PBEsol": -4.633, "r²SCAN+rVV10": -4.237, "RPBE": -3.55}], "agreement": {"margin": 0.02, "all methods": {"on_each_member's_sign": {"agree": 5, "disagree": 0}, "on_each_pair's_order": {"agree": 9, "disagree": 0, "too_close_to_tell": 1}}, "PBEsol against r²SCAN+rVV10": {"on_each_member's_sign": {"agree": 5, "disagree": 0}, "on_each_pair's_order": {"agree": 9, "disagree": 0, "too_close_to_tell": 1}, "mean_difference": -0.255, "mean_absolute_difference_as_percent_of_the_mean_size": 6.1, "mean_absolute_difference_in_changes_between_members_as_percent_of_their_mean_size": 195.5}, "RPBE against r²SCAN+rVV10": {"on_each_member's_sign": {"agree": 5, "disagree": 0}, "on_each_pair's_order": {"agree": 9, "disagree": 0, "too_close_to_tell": 1}, "mean_difference": 0.762, "mean_absolute_difference_as_percent_of_the_mean_size": 18.3, "mean_absolute_difference_in_changes_between_members_as_percent_of_their_mean_size": 105.1}}}]}